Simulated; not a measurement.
{"subject": "Diffusion of one Ir adatom on bare TiN(100)", "series": ["Adatoms on bare TiN(100), in which the adatom changes", "Ir adatoms on bare faces of compounds and semiconductors, in which the substrate changes"], "substrate": "The cell has Ti₃₆N₃₆ and one adatom, in 8.96 × 8.96 Å at 90°, and is 21.9 Å high. The slab was cut from the bulk crystal, with 4 atomic layers. The lowest 2 are held at the bulk's places. Its lattice constants are r²SCAN+rVV10's. The clean slab was relaxed in each semilocal method, also from one random shake, which found nothing lower by over 0.02 eV.", "method": {"r²SCAN+rVV10": "Plane-wave PAW in the DFT code, with a cutoff of 570 eV (the middle of a smooth one), 4 × 4 k-points shifted off Γ, Gaussian smearing of 0.15 eV extrapolated to zero, and a dipole correction. Spin is collinear, with a free moment. Each site and saddle is converged to 0.03 eV/Å on DFT's own forces, and each saddle's DFT curvature along its path is negative or nearly zero, unless a doubt says otherwise. Forces had an SCF tolerance of 1e-6 eV an atom, which is looser than the default. Each energy had the default, and the program's search for lower electronic states.", "rev-vdW-DF2": "Converged in the same way in the same cell, with a cutoff of 510 eV. Its points began at r²SCAN+rVV10's, and it had no search of its own for other sites or paths.", "RPBE": "Converged in the same way in the same cell, with a cutoff of 510 eV. Its points began at r²SCAN+rVV10's, and it had no search of its own for other sites or paths.", "search": "The learned potential PET-MAD-S v1.6.0, corrected to this case's 21 r²SCAN+rVV10 points, proposed the structures. From 6 unlike places it found 1 site and traced 2 paths between sites. Exchange with the surface's atoms isn't covered. Every energy here is DFT's, but which sites a saddle joins, and the stability of each point in other directions, rest on that corrected potential.", "left_out": "The energies have no zero-point or thermal part, and no spin–orbit coupling. The cell is neutral, and the surface has no defects but those named."}, "known_errors": ["Against 87 measured barriers on flat faces, mostly of metals, r²SCAN+rVV10's median error is 26% (0.08 eV), more often too high than too low, which misses our mark of 20%. Between cases that share an adatom or a substrate and differ by over 0.1 eV, it has the right order in 169 of 186 pairs, with a mean error of 47% of the mean difference. The measurements have errors too, and those of different laboratories sometimes differ severalfold. Only 9 of them aren't on metals (Ge(001), Si(001), TiO2(110), graphene), and there the median error is 31% (0.09 eV), or 26% in PBEsol.", "Against 26 measured adsorption energies of metal atoms, nearly all on metals, r²SCAN+rVV10's median error is 26% (0.53 eV; always guessing the measured median gives 15%), and it binds too strongly in 21. That misses our mark of 10%.", "A harder search from other starts, begun on another potential, was made for 19 random cases of this sort (4 slower ones, on the less symmetric faces above all, had not ended, and may do worse). It changed 1 of 18 barriers by over 0.03 eV (+0.12 eV), and 3 more had a value in only one of the searches. Rearranged structures are only met by chance, and it met one over 0.1 eV below the usual search's lowest in 4 of those cases. In one its lowest site was 0.1 eV (3%) lower.", "Thicker or wider slabs of this sort weren't tried with an adatom."], "meanings": "An adsorption energy is from the clean slab and the free atom, and is negative where the atom binds. A barrier for hopping is the highest saddle on the lowest route that was found from the adatom's lowest site to a copy of it, less that site's energy. A structure counts as rearranged, and not as a site, if an atom of the slab has left its place, or if the adatom lies over 2 Å below where it would touch the slab from above (by covalent radii).", "doubts": ["Some of these results are doubtful; see the notes after them."], "energies_eV": {"barrier for hopping, in the easiest direction": {"r²SCAN+rVV10": 0.582, "rev-vdW-DF2": 0.58, "RPBE": 0.441}, "adsorption energy": {"r²SCAN+rVV10": -4.665, "rev-vdW-DF2": -4.976, "RPBE": -3.895}}, "agreement_between_methods": ["The barrier for hopping spans 0.141 eV among these 3 methods, or 26% of their mean size.", "The adsorption energy spans 1.081 eV among these 3 methods, or 24% of their mean size.", "They agree on the sign of each energy that more than one of them gives."], "rates_per_second": {"about": "At 25, 100, 250 and 400 °C, for crossing one copy of that saddle from the site that its barrier counts from, by transition-state theory with no tunnelling or recrossing. Every method takes r²SCAN+rVV10's prefactors, which treat the adatom alone, on a held slab, as a quantum harmonic oscillator. The prefactors haven't been checked against measurements, and an error of 0.1 eV in a barrier changes a rate 49-fold at 25 °C and 5.6-fold at 400 °C.", "hopping, in the easiest direction": {"prefactor": "9.7e11, 9.7e11, 9.7e11, 9.7e11 (from vibrations of 1.1, 1.6 and 5.1 THz at the site, and 2.0 and 4.5 THz across the saddle)", "r²SCAN+rVV10": "1.4e2, 1.3e4, 2.4e6, 4.3e7", "rev-vdW-DF2": "1.5e2, 1.4e4, 2.5e6, 4.4e7", "RPBE": "3.4e4, 1.1e6, 5.5e7, 4.8e8", "fastest_over_slowest": "2.4e2, 80, 23, 11"}}, "routes_in_r²SCAN+rVV10": {"barrier for hopping, in the easiest direction": "Routes of this height span the whole plane. On the corrected potential one of them has 3 moves, of 0.5, 2.3 and 0.5 Å, and advances by (3.0, 0.0) Å."}, "sites_and_saddles_in_r²SCAN+rVV10": {"lowest site": {"nearest_neighbours_A": "1 N at 1.96, 1 Ti at 2.49, 1 Ti at 2.77, 1 Ti at 2.81", "height_over_the_clean_slab's_outermost_atom_A": 1.71, "most_displaced_atom_of_the_slab": "N, by 0.22 Å", "adatom's_Bader_charge_e": -0.69, "adatom's_Hirshfeld_moment_muB": 0.69, "cell's_moment_muB": 0.8, "change_in_the_work_function_eV": 0.92, "atoms_around_the_adatom_A": "Ir 0.00 0.00 0.00; N 0.25 0.29 -1.92; Ti -1.29 -1.26 -1.72; Ti 1.73 -1.25 -1.78; Ti -1.28 1.76 -1.78; Ti 1.74 1.77 -1.84; N 0.22 -2.77 -1.76; N -2.80 0.25 -1.75; N 3.21 0.25 -1.73; N 0.22 3.24 -1.72; Ti 0.21 0.24 -3.90"}, "saddle of the hop": {"energy_over_the_lowest_site_eV": 0.582, "nearest_neighbours_A": "2 Ti at 2.36", "height_over_the_clean_slab's_outermost_atom_A": 1.99, "most_displaced_atom_of_the_slab": "Ti, by 0.29 Å", "adatom's_Bader_charge_e": -0.85, "adatom's_Hirshfeld_moment_muB": 0.0, "change_in_the_work_function_eV": 1.08, "adatom's_rough_share_of_the_motion_along_the_path": 0.85, "atoms_around_the_adatom_A": "Ir 0.00 0.00 0.00; Ti -1.44 0.10 -1.86; Ti 1.44 0.10 -1.86; N 0.00 -1.51 -2.14; N 0.00 1.70 -2.14; N -2.98 -1.39 -2.00; N 2.98 -1.39 -2.00; Ti -1.49 -2.90 -2.15; Ti 1.50 -2.90 -2.15; N -2.98 1.59 -1.99; N 2.98 1.59 -1.99; Ti -1.50 3.10 -2.15; Ti 1.50 3.10 -2.15"}}, "clean_surface": {"work_function_eV": {"r²SCAN+rVV10": 2.79, "rev-vdW-DF2": 3.18, "RPBE": 2.71}, "top_layer's_d_band_centre_from_the_Fermi_level_eV": {"r²SCAN+rVV10": {"Ti": 0.83}}}, "free_atom": {"moment_muB": {"r²SCAN+rVV10": 3.0, "rev-vdW-DF2": 3.0, "RPBE": 3.0}}, "notes_on_the_results": {"doubts": ["For the clean slab, the program warned in r²SCAN+rVV10 that it couldn't rule out a lower magnetic state.", "For the lowest site and saddle of the hop, the program warned in RPBE that some electron density remains in the middle of the vacuum."]}, "run_times": ["r²SCAN+rVV10 relaxation of a clean slab (72 atoms): 568 s on 16 vCPUs (AMD EPYC).", "search for sites and paths on the learned potential PET-MAD-S v1.6.0 (73 atoms): 95 s on 8 vCPUs (AMD EPYC).", "r²SCAN+rVV10 single points that steer the search in the DFT code, 4 runs (73 atoms): 202 to 302 s each on 16 vCPUs (AMD EPYC, Intel Xeon).", "search for sites and paths on the learned potential PET-MAD-S v1.6.0, corrected to the DFT points so far, 3 runs (73 atoms): 81 to 281 s each on 8 vCPUs (AMD EPYC, Intel Xeon).", "r²SCAN+rVV10 points that settle a minimum, and its search for lower states, in the DFT code (73 atoms): 886 s on 16 vCPUs (AMD EPYC).", "r²SCAN+rVV10 points that settle a saddle, and its search for lower states, in the DFT code (73 atoms): 3,715 s on 16 vCPUs (Intel Xeon).", "r²SCAN+rVV10 single point of a clean slab, with the search for lower states, in the DFT code (72 atoms): 1,481 s on 16 vCPUs (AMD EPYC).", "r²SCAN+rVV10 states of a free atom in the DFT code (1 atoms): 242 s on 8 vCPUs (AMD EPYC).", "r²SCAN+rVV10 single points for the adatom's vibrations in the DFT code, 2 runs (73 atoms): 220 to 1,360 s each on 16 vCPUs (AMD EPYC, Intel Xeon).", "rev-vdW-DF2 relaxation of a clean slab, 2 runs (72 atoms): 22 to 269 s each on 16 vCPUs (AMD EPYC).", "rev-vdW-DF2 single point of a clean slab, with the search for lower states, in the DFT code (72 atoms): 230 s on 16 vCPUs (AMD EPYC).", "rev-vdW-DF2 states of a free atom in the DFT code (1 atoms): 81 s on 8 vCPUs (AMD EPYC).", "rev-vdW-DF2 points that settle a minimum, and its search for lower states, in the DFT code (73 atoms): 892 s on 16 vCPUs (Intel Xeon).", "rev-vdW-DF2 points that settle a saddle, and its search for lower states, in the DFT code (73 atoms): 489 s on 16 vCPUs (AMD EPYC).", "RPBE relaxation of a clean slab, 2 runs (72 atoms): 26 to 219 s each on 16 vCPUs (AMD EPYC).", "RPBE single point of a clean slab, with the search for lower states, in the DFT code (72 atoms): 207 s on 16 vCPUs (AMD EPYC).", "RPBE states of a free atom in the DFT code (1 atoms): 68 s on 8 vCPUs (AMD EPYC).", "RPBE points that settle a minimum, and its search for lower states, in the DFT code (73 atoms): 369 s on 16 vCPUs (AMD EPYC).", "RPBE points that settle a saddle, and its search for lower states, in the DFT code (73 atoms): 462 s on 16 vCPUs (AMD EPYC)."]}